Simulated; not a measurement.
{"what": "The passage of one Ga atom through monolayer 1T-SnS₂ with one S vacancy in the upper face.", "series": ["Metals through monolayer 1T-SnS₂ with one S vacancy in the upper face (the metal changes)", "Ga through openings in monolayer 1T-SnS₂ (the opening changes)", "Ga through sheets with one chalcogen vacancy in the upper face (the sheet changes)"], "method": "Plane-wave PAW DFT in our DFT code, with a smooth cutoff about 360 eV, Gaussian smearing of 0.01 eV, a dipole correction and a search for lower electronic states at each minimum and top. Structures, and every value that names no other method, are from r²SCAN+rVV10 on Γ alone, at its own lattice constant. The values of HSE06+rVV10, rev-vdW-DF2, RPBE are single points at those structures, and not their own minima or saddles. HSE06's rVV10 has our DFT code's own fitted damping. RPBE has no dispersion. Each value under energies includes the change that r²SCAN+rVV10 gave on a Γ-centred 3×3 k-mesh. The periodic cell is neutral, with one guest, and the sheet free-standing, with no substrate, metal film or field. Energies are static, with no zero-point or thermal terms, and with collinear spin and no spin–orbit coupling.", "search": "The learned potential PET-MAD-S 1.6 proposed the structures: it dropped the atom on up to ten spots of each face (or of one, where they're alike) and put it at 16 random places in the sheet, all within 2.7 Å of the defect's middle, and relaxed 5 ways through, of which 2 had their minima relaxed in DFT. The minima and tops given here were then relaxed in r²SCAN+rVV10, with every atom free and the cell fixed, the tops by a climbing elastic band. The atom was also dropped into the widest channel in r²SCAN+rVV10 itself. The path is the lowest over all those hops, which may be joined through copies by symmetry. Hops that looked far lower than the highest weren't climbed. No path was tried on which the atom stays behind in place of one of the sheet's, so a lower route may exist. The landings and the path were chosen on the coarser k-mesh. In choosing the deepest minimum, one more within 0.15 eV of the lowest was also compared on the finer one.", "lab_check": "The barriers are unchecked, as we found no measured one for a metal's passage through a known opening. Against related measurements, mostly on supported sheets or bulk crystals, r²SCAN+rVV10 missed two of our marks. Taking a top under the free atom's energy plus 0.3 eV as passable, it gave 4 of 5 reported outcomes (3 of them inferred with DFT's help), but not the only one that was blocked, Au at bilayer silica. For K on graphene it gave a binding 46% (0.46 eV) stronger, and a height just over 7% lower, than those on graphite, against marks of 25% and 7%. It met our marks on 6 bond lengths in graphene's holes (1.2% off on average; 4 are EXAFS fits of N-doped carbon powders) and on adatoms' sites and magnetism (5 of 6 right, but not Co's site).", "known_errors": "The search can miss a lower path or minimum. A second one, with other random starts and twice the effort, moved 5 of 58 random cases' barriers by over 0.1 eV: one down by 0.4 eV (53%), and four up by 8 to 14%. Another learned potential led DFT to a barrier over 0.1 eV lower in 2 of 27 (by 4 to 5%), and to such a deeper minimum in 1 of 28 (by 7% of its binding). Cells about twice as large moved 10 barriers by 0.05 eV on average (1.5% of their mean, but 45% of the smallest), and their binding energies by up to 7%, though the cases that depend most on the k-mesh weren't among them. In 4 cases VASP, on the same structures, differed by up to 0.02 eV in the barrier (at most 8%) and up to 0.13 eV in the binding energy (29% of that one).", "definitions": "A minimum counts if the guest has pulled none of the sheet's atoms from its place and lies within 3.5 Å of the defect's axis, or else only where no other was found. A landing is the lowest such one that an atom dropped from that side relaxed into, which can lie within the sheet, or at which the proposed paths stopped at over 2.0 Å from the middle on that side, if the way from there has the same top. A barrier is the path's top over that landing, so it leaves out the energy to get away again afterwards. The binding energy is the free atom's and the empty sheet's, less that of the deepest minimum that counts, which needn't lie on the path. A height is over the sheet's middle plane, as that lies about the atom. The solid metal is α-Ga. An atom is out of its place if it has lost over half of its bonds or, except at a landing, if the guest has taken its site. Such exchanges weren't searched for, and can lie much deeper.", "empty_sheet": {"cell": "Sn16S31", "unstrained_lattice_constant_A": 3.655, "faces_are_alike": false, "widest_straight_channel_radius_to_the_nuclei_A": 1.97, "cell_moment_muB": {"r²SCAN+rVV10": 0.0, "HSE06+rVV10": 0.0, "rev-vdW-DF2": 0.0, "RPBE": 0.0}, "highest_filled_and_lowest_empty_level_from_the_upper_vacuum_eV": {"r²SCAN+rVV10": [-6.21, -5.1], "HSE06+rVV10": [-6.47, -4.92]}, "about": "This is the lowest form that was found from starts near the plain cut. One whose atoms have hopped to other sites could be lower.", "largest_move_as_the_opening_relaxed_A": 0.54}, "free_atom_moment_muB": {"r²SCAN+rVV10": 1.0, "HSE06+rVV10": 1.0, "rev-vdW-DF2": 1.0, "RPBE": 1.0}, "outcome": "On the way from below the atom meets a trap, out of which it has to climb about 1.9 eV in r²SCAN+rVV10, more than the barrier from that side.", "energies": {"barrier_from_above_eV": {"r²SCAN+rVV10": 0.91, "HSE06+rVV10": 0.91, "rev-vdW-DF2": 1.21, "RPBE": 1.35}, "barrier_from_below_eV": {"r²SCAN+rVV10": 1.08, "HSE06+rVV10": 1.09, "rev-vdW-DF2": 1.45, "RPBE": 1.58}, "binding_energy_eV": {"r²SCAN+rVV10": 2.66, "HSE06+rVV10": 2.65, "rev-vdW-DF2": 2.71, "RPBE": 2.18}, "top_over_the_free_atom_eV": {"r²SCAN+rVV10": -1.58, "HSE06+rVV10": -1.56, "rev-vdW-DF2": -1.26, "RPBE": -0.6}, "deepest_minimum_over_the_solid_metal_eV": {"r²SCAN+rVV10": 0.37}, "top_over_the_solid_metal_eV": {"r²SCAN+rVV10": 1.45}, "deepest_minimum_over_an_adatom_on_the_perfect_sheet_eV": {"r²SCAN+rVV10": -0.41, "HSE06+rVV10": -0.44, "rev-vdW-DF2": -0.3, "RPBE": -0.33}, "top_over_an_adatom_on_the_perfect_sheet_eV": {"r²SCAN+rVV10": 0.67, "HSE06+rVV10": 0.65, "rev-vdW-DF2": 1.15, "RPBE": 1.25}}, "agreement": {"barrier_from_above": "The 4 functionals span 0.44 eV (48% of r²SCAN+rVV10's value), and agree on the sign.", "binding_energy": "The 4 functionals span 0.53 eV (20% of r²SCAN+rVV10's value), and agree on the sign.", "top_over_the_free_atom": "The 4 functionals span 0.98 eV (62% of r²SCAN+rVV10's value), and agree on the sign."}, "rates": {"about": "log₁₀ of the passages a second of an atom at the upper landing, by Arrhenius's law with an assumed, and not calculated, attempt frequency of 10¹³ per second. It leaves out getting away on the far side, and the atom's leaving by easier ways.", "at_100_C": {"r²SCAN+rVV10": 0.7, "HSE06+rVV10": 0.7, "rev-vdW-DF2": -3.3, "RPBE": -5.2, "spread_in_decades": 5.9}, "at_400_C": {"r²SCAN+rVV10": 6.2, "HSE06+rVV10": 6.2, "rev-vdW-DF2": 3.9, "RPBE": 2.9, "spread_in_decades": 3.3}}, "landing_from_above": {"height_A": 2.73, "nearest_neighbours_A": {"S": [2.67, 2.69], "Sn": [2.84]}, "guest_hirshfeld_moment_muB": 0.0, "guest_bader_charge_e": 0.52, "sheet_bonds_opened": ["S–Sn from 2.54 to 3.05 Å"], "largest_move_of_a_sheet_atom_A": 0.6, "cell_moment_muB": {"r²SCAN+rVV10": 1.0, "HSE06+rVV10": 1.0, "rev-vdW-DF2": 1.0, "RPBE": 1.0}, "highest_filled_and_lowest_empty_level_from_the_upper_vacuum_eV": {"r²SCAN+rVV10": [-5.59, -5.18], "HSE06+rVV10": [-5.75, -5.01]}}, "landing_from_below": {"height_A": -3.42, "nearest_neighbours_A": {"S": [2.58, 2.72, 2.77]}, "guest_hirshfeld_moment_muB": 0.02, "guest_bader_charge_e": 0.65, "largest_move_of_a_sheet_atom_A": 0.31, "cell_moment_muB": {"r²SCAN+rVV10": 1.0, "HSE06+rVV10": 1.0, "rev-vdW-DF2": 1.0, "RPBE": 1.0}, "highest_filled_and_lowest_empty_level_from_the_upper_vacuum_eV": {"r²SCAN+rVV10": [-5.61, -5.27], "HSE06+rVV10": [-5.75, -5.11]}}, "top_of_the_path": {"height_A": 0.75, "nearest_neighbours_A": {"Sn": [2.48, 2.63, 2.63]}, "guest_hirshfeld_moment_muB": 0.05, "guest_bader_charge_e": 0.31, "largest_move_of_a_sheet_atom_A": 0.86, "cell_moment_muB": {"r²SCAN+rVV10": 1.0, "HSE06+rVV10": 1.0, "rev-vdW-DF2": 1.0, "RPBE": 1.0}, "highest_filled_and_lowest_empty_level_from_the_upper_vacuum_eV": {"r²SCAN+rVV10": [-5.4, -5.14], "HSE06+rVV10": [-5.52, -4.96]}, "energy_of_bending_the_sheet_alone_eV": 1.58}, "lower_minimum_with_an_atom_of_the_sheet_out_of_its_place": {"under_the_deepest_that_counts_eV": 0.71, "height_A": -0.83, "from_the_axis_A": 2.29, "nearest_neighbours_A": {"S": [2.27, 2.28, 2.28, 2.37]}, "sheet_bonds_opened": ["S–Sn from 2.64 to 5.11 Å"]}, "path": {"about": "From above to below, in r²SCAN+rVV10, without the finer mesh. Energies count from the landing from above, and the images' include the smearing's entropy.", "steps": [{"minimum_eV": 0.0, "height_A": 2.73, "nearest_neighbours_A": {"S": [2.67, 2.69], "Sn": [2.84]}}, {"hop": "climbed", "top_eV": 0.19, "images_height_A": [2.73, 2.64, 2.59, 2.7, 2.67], "images_eV": [0.0, 0.11, 0.13, 0.19, 0.08], "images_cell_moment_muB": [1.0, 1.0, 1.0, 1.0, 1.0]}, {"minimum_eV": 0.08, "height_A": 2.67, "nearest_neighbours_A": {"S": [2.54], "Sn": [2.94]}}, {"hop": "climbed", "top_eV": 1.0, "images_height_A": [2.67, 2.83, 2.69, 2.66, 2.0, 0.75, -1.06, -1.98, -0.6], "images_eV": [0.08, 0.32, 0.12, 0.03, 0.61, 1.0, 0.26, -0.11, -0.84], "images_cell_moment_muB": [1.0, 1.0, 1.0, 1.0, 1.0, 1.0, 1.0, 1.0, 1.0], "its_dips_relaxed": [{"minimum_eV": 0.0, "height_A": 2.74, "nearest_neighbours_A": {"S": [2.67, 2.68], "Sn": [2.83]}}]}, {"minimum_eV": -0.84, "height_A": -0.6, "nearest_neighbours_A": {"S": [2.32, 2.35, 2.36], "Sn": [2.68]}}, {"hop": "climbed", "top_eV": 0.17, "images_height_A": [-0.6, -0.76, -0.99, -2.12, -2.8, -3.42], "images_eV": [-0.84, -0.54, -0.66, -0.12, 0.17, -0.18], "images_cell_moment_muB": [1.0, 1.0, 1.0, 1.0, 1.0, 1.0], "its_dips_relaxed": [{"minimum_eV": -0.9, "height_A": -0.83, "nearest_neighbours_A": {"S": [2.27, 2.28, 2.28, 2.37]}}]}, {"minimum_eV": -0.18, "height_A": -3.42, "nearest_neighbours_A": {"S": [2.58, 2.72, 2.77]}}], "crosses_this_far_from_the_axis_A": 2.0, "higher_paths_tops_eV": [1.33]}, "structures": {"about": "Cartesian positions in Å, from r²SCAN+rVV10, of the guest and of 24 of the sheet's atoms about its way.", "cell": [[14.62, 0.0, 0.0], [-7.31, 12.662, 0.0], [0.0, 0.0, 17.0]], "empty": ["Sn -1.66 0.96 0.51", "S -1.89 -1.12 -1.50", "Sn -3.61 4.19 0.14", "S -1.78 3.39 1.67", "S -3.45 1.99 -1.14", "Sn -0.08 -2.30 -0.35", "S 1.70 -3.05 1.30", "S 0.00 -4.39 -1.63", "Sn 1.95 1.22 -0.35", "S 3.49 0.05 1.30", "S 1.73 -1.00 -1.58", "Sn -0.02 4.22 0.03", "S 1.86 3.09 1.40", "S 0.03 2.20 -1.50", "S -1.86 5.27 -1.41", "Sn 3.62 -2.09 -0.10", "S 3.81 2.20 -1.63", "S 1.82 5.29 -1.45", "Sn -5.43 1.03 0.14", "S -3.83 -0.15 1.67", "S -5.50 -1.03 -1.41", "Sn -3.67 -2.10 0.03", "S -1.75 -3.16 1.40", "S -3.67 -4.22 -1.45"], "landing_from_above": ["Ga 0.01 -1.72 2.59", "Sn -1.88 1.02 -0.05", "S -2.03 -1.11 -1.62", "Sn -3.64 4.22 0.05", "S -1.78 3.18 1.48", "S -3.67 2.12 -1.43", "Sn -0.05 -1.91 -0.24", "S 1.99 -3.22 1.62", "S 0.00 -4.18 -1.37", "Sn 2.02 1.16 -0.42", "S 3.51 0.06 1.34", "S 1.94 -1.03 -1.65", "Sn 0.00 4.20 -0.03", "S 1.82 3.02 1.33", "S 0.04 2.10 -1.58", "S -1.84 5.27 -1.46", "Sn 3.64 -2.12 0.01", "S 3.84 2.22 -1.65", "S 1.82 5.27 -1.47", "Sn -5.49 1.04 0.06", "S -3.70 -0.03 1.53", "S -5.51 -1.06 -1.41", "Sn -3.68 -2.13 0.06", "S -1.98 -3.25 1.64", "S -3.66 -4.24 -1.39"], "landing_from_below": ["Ga -1.91 0.91 -3.11", "Sn -1.68 0.93 0.56", "S -1.97 -1.15 -1.55", "Sn -3.62 4.23 0.13", "S -1.77 3.35 1.64", "S -3.46 1.99 -1.15", "Sn -0.05 -2.13 -0.09", "S 1.86 -3.13 1.43", "S 0.00 -4.25 -1.48", "Sn 1.99 1.17 -0.45", "S 3.51 0.07 1.28", "S 1.82 -1.01 -1.63", "Sn -0.02 4.23 0.00", "S 1.83 3.03 1.31", "S 0.03 2.17 -1.58", "S -1.86 5.26 -1.44", "Sn 3.63 -2.10 -0.08", "S 3.84 2.21 -1.68", "S 1.81 5.28 -1.49", "Sn -5.48 1.01 0.14", "S -3.83 -0.13 1.67", "S -5.50 -1.03 -1.41", "Sn -3.70 -2.12 0.06", "S -1.88 -3.19 1.49", "S -3.68 -4.23 -1.44"], "top_of_the_path": ["Ga -0.13 0.08 0.79", "Sn -2.28 1.32 0.99", "S -1.87 -0.93 -1.29", "Sn -3.71 4.31 0.16", "S -1.91 3.56 1.88", "S -3.53 2.04 -1.03", "Sn 0.08 -2.27 -0.37", "S 1.89 -3.15 1.25", "S 0.01 -4.36 -1.67", "Sn 2.01 1.06 -0.37", "S 3.67 -0.06 1.25", "S 1.97 -1.14 -1.81", "Sn 0.03 4.17 0.09", "S 1.89 3.11 1.43", "S -0.13 2.08 -1.29", "S -1.83 5.18 -1.36", "Sn 3.71 -2.14 -0.25", "S 3.78 2.17 -1.67", "S 1.80 5.25 -1.46", "Sn -5.58 1.06 0.16", "S -4.04 -0.12 1.88", "S -5.40 -1.01 -1.36", "Sn -3.60 -2.11 0.09", "S -1.74 -3.19 1.43", "S -3.65 -4.19 -1.46"]}, "run_times": ["relaxation with r²SCAN+rVV10 in our DFT code (3 atoms): 7 s on 8 vCPUs (AMD EPYC).", "starting structures, relaxed by the learned potential PET-MAD-S 1.6 (47 atoms): 28 s on 4 vCPUs (AMD EPYC).", "r²SCAN+rVV10 relaxations in our DFT code, with searches for lower electronic states, 27 runs (47 to 48 atoms): 24 to 393 s each on 16 vCPUs (AMD EPYC, Intel Xeon, Intel Xeon Platinum 8259CL).", "a search for resting places and paths, by the learned potential PET-MAD-S 1.6 (48 atoms): 370 s on 8 vCPUs (AMD EPYC).", "r²SCAN+rVV10 climbing elastic band in our DFT code, with a search for lower electronic states at its top, 4 runs (48 atoms): 418 to 853 s each on 16 vCPUs (AMD EPYC, Intel Xeon).", "single points in our DFT code, with searches for lower electronic states, by r²SCAN+rVV10, rev-vdW-DF2, RPBE, 6 runs (1 to 48 atoms): 144 to 384 s each on 16 vCPUs (AMD EPYC, AMD EPYC 9755).", "HSE06+rVV10 single point in our DFT code, started from r²SCAN+rVV10's, with searches for lower electronic states, 3 runs (48 atoms): 25 to 26 s each on one H100.", "single points in our DFT code, with searches for lower electronic states, by r²SCAN+rVV10 (47 atoms): 137 s on 16 vCPUs (Intel Xeon).", "HSE06+rVV10 single point in our DFT code, started from r²SCAN+rVV10's, with searches for lower electronic states, 2 runs (1 to 47 atoms): 14 to 25 s each on one H200.", "r²SCAN+rVV10 relaxation of the solid metal in our DFT code (4 atoms): 23 s on 8 vCPUs (AMD EPYC)."]}